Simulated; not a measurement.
{"formula": "Ti3V", "space_group": "Fm-3m", "property": "relaxed structure and formation energy", "method": {"name": "r²SCAN", "program": "dft", "known_error": "On magnetic metals in our tests, it missed measured formation enthalpies by 0.08 eV per atom and volumes by 2% on average. Its competing phases and elements may have used any of our builds. Put on one zero, their energies agreed within 0.13 meV per atom in nine of ten, but about one magnetic run in fifty ended in another state."}, "notes": ["A learned potential took the relaxation's first steps, and DFT finished it. No distortion of lower symmetry was looked for, except any that an order of spins or orbitals brings, so the crystal may be unstable against one.", "The hull is built from a list of measured and predicted phases of these elements, in the same method. Most of those were relaxed by a learned potential and then loosely by DFT, which in a few left the potential's cell as it was.", "In our tests the cohesive energies of 22 transition metals missed by 0.4 eV per atom on average, and a compound carries its elements' errors in proportion.", "The states at the Fermi level are averaged over about 0.1 eV.", "A label such as Ti1 counts that element's sites, in the structure's order.", "The formation energy is relative to ω-Ti (lower in r²SCAN than its usual form) and bcc V.", "Our list of phases has no other structure of this formula, so none was compared.", "r²SCAN can give a metal moments that are too large, or that the real one lacks, and can choose the wrong order."], "values": {"formation_energy_eV_per_atom": -0.012, "energy_above_hull_meV_per_atom": 0, "cohesive_energy_eV_per_atom": 4.69, "band_gap_eV": 0.0, "states_at_fermi_level_per_eV_per_atom": 0.9, "unenhanced_sommerfeld_coefficient_mJ_per_K2_per_mol_of_atoms": 2.12, "density_g_per_cm3": 4.79, "volume_Å3_per_atom": 16.86, "magnetic_order": "ferrimagnetic", "kind_of_order_is_decided_in_this_method": true, "net_moment_μB_per_formula_unit": 0.25, "dimensions_of_bonding": 3, "is_polar": false, "nearest_neighbours_Å": {"Ti–Ti": 2.8, "Ti–V": 2.8}, "neighbours": {"Ti1": "8 Ti at 2.80 Å and 6 V at 3.23 Å", "Ti2": "4 V at 2.80 Å and 10 Ti (4 at 2.80 and 6 at 3.23 Å)", "V": "14 Ti (8 at 2.80 and 6 at 3.23 Å)"}, "lowest_mixture_of_other_formulas": [{"formula": "Ti", "share_of_atoms": 0.625}, {"formula": "TiV2", "space_group": "I4/mmm", "share_of_atoms": 0.375, "formation_energy_eV_per_atom": -0.016, "structure_is_from": "Alexandria"}], "energy_above_that_mixture_meV_per_atom": -6}, "structure": {"cell": {"a": 6.462}, "sites": [["Ti", "4a", 0, 0, 0], ["Ti", "8c", 0.25, 0.25, 0.25], ["V", "4b", 0.5, 0.5, 0.5]], "relaxed_in": "r²SCAN", "before_relaxation": {"source": "a calculated one from the Alexandria database", "space_group": "Fm-3m", "cell": {"a": 6.425}, "sites": [["Ti", "4a", 0, 0, 0], ["Ti", "8c", 0.25, 0.25, 0.25], ["V", "4b", 0.5, 0.5, 0.5]]}}, "run_times": {"relaxation_and_ground_state": ["The learned potential PET-OMat, first guess at the structure, which DFT may not use (4 atoms): 7 s on 4 vCPUs (AMD EPYC).", "r²SCAN single point, 11 runs: from 4 s (4 atoms, 8×8×8 k-mesh, light settings) to 32 s (8 atoms, 640 k-points, spin-polarised) on 4 vCPUs (Intel Xeon), summing to 2.6 min.", "r²SCAN relaxation (4 atoms, 9×9×9 k-mesh, spin-polarised, 7 steps): 52 s on 4 vCPUs (Intel Xeon).", "r²SCAN relaxation, 2 runs (spin-polarised): 11 s (4 atoms, 15×15×15 k-mesh, 4 steps) and 15 s (8 atoms, 256 k-points, 6 steps) on 16 vCPUs (Intel Xeon).", "r²SCAN single point with band energies (4 atoms, 15×15×15 k-mesh, bands at 132 k-points, spin-polarised): 18 s on 4 vCPUs (Intel Xeon).", "Together these used 23 vCPU-minutes."]}}